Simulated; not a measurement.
{"material": "amorphous Hf₅₃Ti₄₇ oxide", "nominal_atomic_percent": {"Hf": 17.67, "O": 66.67, "Ti": 15.67}, "how_its_cells_were_made": "The learned potential PET-MAD-S 1.6 cooled 6 melts of about 102 atoms (starting temperature 3800 to 4200 K) at 85 to 92 K/ps, with its pressure corrected to DFT's, to 45% of their starting temperature, and then to 300 K in a few ps. VASP, in r²SCAN+rVV10 without spin, then relaxed each glass's atoms and volume at 0 K. Springs kept the hot anions from pairing. So fast a quench leaves more disorder than a real glass has, and the composition may really crystallise or unmix.", "cell": "Number 2 of 6. One cell's values scatter about the glass's.", "atoms_in_the_cell": {"Hf": 18, "O": 68, "Ti": 16}, "structure": {"method": "A learned potential's quench, last relaxed in r²SCAN+rVV10 by our DFT code.", "cubic_cell_side_angstrom": 10.628, "positions_angstrom": {"Hf": [[0.97, 1.38, 8.16], [4.32, 1.6, 10.18], [0.12, 0.98, 1.72], [7.34, 8.26, 5.8], [5.36, 0.09, 4.34], [2.61, 2.94, 2.41], [2.42, 0.71, 4.62], [2.35, 8.04, 4.41], [4.23, 2.55, 7.19], [5.79, 3.18, 3.82], [6.48, 4.75, 6.76], [9.59, 8.15, 0.64], [7.41, 0.18, 0.26], [6.91, 8.19, 2.25], [2.73, 4.58, 5.03], [9.49, 5.56, 5.79], [10.46, 3.45, 10.32], [7.26, 3.77, 0.28]], "O": [[9.27, 9.89, 9.92], [7.09, 3.87, 2.41], [8.49, 6.75, 1.97], [2.31, 8.42, 6.53], [4.18, 4.42, 3.09], [6.3, 1.96, 0.22], [5.06, 7.96, 1.4], [3.22, 6.49, 5.44], [10.61, 6.5, 7.29], [5.74, 7.09, 9.67], [3.46, 5.85, 0.27], [8.57, 2.78, 9.46], [4.49, 8.75, 8.23], [1.03, 5.0, 9.79], [1.08, 1.0, 6.14], [0.31, 1.39, 10.15], [9.94, 0.87, 3.75], [7.78, 6.41, 7.03], [9.56, 4.87, 3.77], [9.09, 4.36, 0.74], [0.77, 4.75, 5.83], [4.78, 3.85, 5.61], [7.46, 8.71, 7.95], [0.71, 2.94, 1.47], [6.91, 1.46, 4.2], [8.71, 1.14, 1.53], [2.75, 4.1, 7.09], [4.45, 1.7, 3.28], [2.77, 1.92, 8.55], [1.0, 9.66, 4.53], [4.94, 0.99, 8.26], [6.94, 4.96, 9.05], [8.65, 3.97, 6.82], [8.55, 9.95, 5.15], [2.95, 0.24, 0.16], [6.1, 10.13, 6.23], [7.5, 8.67, 0.35], [1.38, 10.01, 8.52], [6.45, 2.77, 7.23], [1.89, 1.01, 2.69], [0.29, 3.33, 8.21], [0.58, 7.02, 4.14], [8.93, 6.83, 9.8], [10.1, 9.09, 6.98], [6.53, 9.03, 4.05], [0.48, 9.67, 1.12], [6.11, 6.4, 3.01], [2.31, 6.58, 8.36], [7.42, 0.52, 8.65], [0.54, 6.74, 1.22], [4.87, 5.72, 7.7], [3.15, 7.02, 2.85], [8.86, 9.22, 2.46], [3.6, 9.66, 4.12], [4.08, 1.07, 5.78], [7.08, 4.64, 4.83], [2.38, 2.71, 4.53], [4.69, 3.51, 9.09], [1.69, 4.75, 3.12], [5.48, 10.17, 10.2], [3.53, 2.91, 0.74], [5.5, 7.52, 6.02], [9.47, 1.0, 7.3], [2.89, 8.28, 10.48], [0.58, 7.99, 9.68], [5.73, 5.04, 0.66], [6.58, 10.42, 2.12], [8.36, 6.94, 4.67]], "Ti": [[10.28, 10.52, 5.4], [1.78, 6.6, 10.34], [4.86, 5.22, 9.67], [8.2, 0.1, 3.3], [0.29, 5.82, 2.86], [7.82, 5.46, 3.19], [5.81, 10.1, 7.99], [8.87, 9.98, 8.21], [1.7, 9.72, 10.32], [1.24, 4.94, 7.72], [7.47, 6.84, 8.91], [0.96, 8.11, 7.74], [4.46, 6.11, 2.07], [4.05, 7.28, 7.02], [4.73, 8.51, 10.31], [8.22, 2.4, 7.74]]}}, "density": {"method": "The volume that VASP's r²SCAN+rVV10 gave after the learned potential's quench.", "known_error": "It was 4% from the measured density (root mean square) in 45 oxide glasses and dense films.", "g_per_cm3": 7.01}, "thermal_conductivity": {"method": "Calculated by the harmonic theory of Allen and Feldman, in r²SCAN+rVV10 without spin, by our plane-wave PAW DFT code. That relaxed the cell's atoms again at its volume, to 0.003 eV/Å, and found its force constants by perturbation theory, at 500 eV and Γ. They were interpolated to 4×4×4 wavevectors, with the long-ranged forces of the Born charges. A mode's diffusivity sums its couplings to the others by the heat flux, and we gave that sum's delta function a Gaussian's standard deviation of 1.2 meV, which is four spacings of the lower half of the modes. The modes have Bose–Einstein statistics, and the structure is frozen at every temperature. Anharmonicity, the long free paths of sound waves, any electrons' heat and a film's interfaces are left out.", "known_error": "It usually reads low, and it failed its check on films. For about 55 bulk oxide glasses at room temperature, it gave a median 0.8 of the measured value, and 0.65 to 1.1 for eight in ten. About a quarter of those were measured as diffusivities, which we multiplied by our own heat capacities. For 19 oxide and nitride films the median was 0.8 too, but that range was 0.5 to 1.6, and it predicted the changes between one laboratory's films no better than assuming none. In–Zn and In–Ga–Zn oxides read 0.45 to 0.75, and no oxide of Hf or Zr could be checked. Other temperatures are nearly unchecked, and the cold values can be much lower still, as Si₃N₄'s was at 100 K.", "at_300_k_w_per_m_k": 0.885, "along_x_y_and_z_at_300_k_w_per_m_k": [0.924, 0.861, 0.871], "by_temperature_w_per_m_k": {"100 K": 0.384, "150 K": 0.566, "200 K": 0.707, "250 K": 0.81, "300 K": 0.885, "400 K": 0.981, "500 K": 1.03, "600 K": 1.07}}, "dielectric_response": {"method": "Perturbation theory in r²SCAN+rVV10 by our DFT code, on a shifted 2×2×2 mesh, with the ions' part from the harmonic modes at Γ. One soft mode can dominate that part in a cell.", "known_error": "These weren't themselves checked against measurements. In 356 oxide cells both constants were a median 2% above those of a method in VASP, whose static constant erred by about 25% against measured oxides. That one was 1.6 to 1.8 times too high for five of nine films with much La or Zr, and only 0.4 to 0.6 of the four highest measured constants, those of Nb₂O₅, SrTa₂O₆, LaLuO₃ and a bismuth borate.", "electronic_dielectric_constant": 4.91, "static_dielectric_constant": 23.8, "mean_born_charges_e": {"Hf": 5.27, "O": -2.56, "Ti": 4.94}}, "run_times": ["r²SCAN+rVV10 relaxation, perturbation theory with a field and Allen–Feldman sums in our DFT code (102 atoms): 961 s on 16 vCPUs (AMD EPYC)."]}